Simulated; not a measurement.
{"formula": "CsNaPtSb2", "space_group": "Cmcm", "property": "effective masses", "method": {"name": "r²SCAN+rVV10 without spin–orbit coupling or phonons, as the bare bands' conductivity masses, averaged over each edge's carriers at 300 K", "program": "The DFT code and BoltzTraP2 26.3.1"}, "notes": ["A carrier's mass is the harmonic mean over directions.", "The distance to the next band is the least at one k-point, among the states within 0.1 eV of the edge.", "Coordinates of k are in the reciprocal axes of the conventional cell.", "The remaining notes are on the crystal's structure and ground state.", "Without spin–orbit coupling, a narrow gap in r²SCAN+rVV10 of a compound of Sb, Te, Hg or Tl can be too wide as well as too narrow."], "caution": "Some of these results are doubtful; see the notes after them.", "structure": {"cell": {"a": 7.33, "b": 13.409, "c": 6.36}, "sites": [["Cs", "4c", 0, 0.3965, 0.25], ["Na", "4c", 0, 0.813, 0.25], ["Pt", "4a", 0, 0, 0], ["Sb", "8g", 0.1908, 0.1212, 0.25]], "relaxed_in": "r²SCAN+rVV10", "starting_structure": "a calculated one, made by putting other elements into a structure from the Materials Project or the Crystallography Open Database and relaxing it with the learned potential PET-OMat"}, "values": {"electron_mass_mₑ": 0.63, "electron_masses_by_direction_mₑ": {"along a": 0.33, "along b": 0.98, "along c": 1.4}, "electron_density_of_states_mass_mₑ": 2.0, "effective_density_of_conduction_states_at_300_K_per_cm3": 7.2e+19, "conduction_bottom_at": "near k = (0.55, 0, 0.28)", "distance_to_the_next_conduction_band_eV": 0.0, "hole_mass_mₑ": 0.68, "hole_masses_by_direction_mₑ": {"along c": 0.25, "along b": 3.3, "along a": 6.1}, "hole_density_of_states_mass_mₑ": 1.7, "effective_density_of_valence_states_at_300_K_per_cm3": 5.7e+19, "valence_top_at": "zone-boundary point k = (0, 1, 0)", "distance_to_the_next_valence_band_eV": 0.58}, "ground_state": {"method": "r²SCAN+rVV10", "program": "dft", "energy_above_hull_meV_per_atom": 36, "magnetic_order": "none"}, "notes_on_the_results": {"notes": ["The gap of these bands, 0.48 eV, is well under HSE06's with spin–orbit coupling, 0.99, so a light band's mass is probably too light."], "on_the_method": {"known_error": "These bands' gap is far from HSE06's, which our tests don't cover, and a light band's mass can then be off by a factor of two or more."}}, "run_times": {"this_property": ["r²SCAN+rVV10 single point with band energies, 6 runs (10 atoms, 96 k-points): from 8 s (bands at 42 k-points) to 24 s (bands at 320 k-points) on 16 vCPUs, summing to 85 s.", "r²SCAN+rVV10 single point with band energies (10 atoms, 96 k-points, bands at 1 k-point): 13 s on 4 vCPUs (Intel Xeon).", "BoltzTraP2, band interpolation and Boltzmann transport (10 atoms, 4 bands, 760 irreducible k-points): 18 s on 4 vCPUs (Intel Xeon).", "Together these used 25 vCPU-minutes."]}}